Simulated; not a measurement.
{"formula": "SiP2O7", "space_group": "P2_1/c", "property": "spin–orbit splittings at the band edges", "method": {"name": "r²SCAN with spin–orbit coupling", "program": "dft", "known_error": "In our tests on 11 semiconductors with no atom heavier than tellurium, r²SCAN's split-off energies were typically 5% under the measured ones (in Carrier and Wei, arXiv:cond-mat/0403409), while its gaps are usually too narrow, and its spin splittings have had only one test against measurement (Sakano et al., arXiv:1205.3005)."}, "notes": ["The bands, and so the gap, were made self-consistent with spin–orbit coupling, with no atom moved.", "The crystal has an inversion, which with time reversal keeps every level twofold, so no band's spins are split.", "The remaining notes are on the crystal's structure and ground state.", "The gap in r²SCAN is typically 20 to 30% too narrow, by our tests."], "caution": "The crystal's structure or ground state is in some doubt; see the notes after the results.", "structure": {"cell": {"a": 4.307, "b": 7.156, "c": 6.294, "beta": 103.78}, "sites": [["Si", "2a", 0, 0, 0], ["P", "4e", 0.3871, 0.1117, 0.6833], ["O", "2d", 0.5, 0, 0.5], ["O", "4e", 0.1495, 0.5107, 0.2626], ["O", "4e", 0.2359, 0.207, 0.0913], ["O", "4e", 0.3102, 0.6433, 0.639]], "relaxed_in": "r²SCAN", "starting_structure": "a calculated one from the Materials Project"}, "values": {"r²SCAN_gap_without_the_coupling_eV": 6.3, "r²SCAN_gap_with_the_coupling_eV": 6.3, "valence_top_at": "Γ", "conduction_bottom_at": "Γ", "valence_spin_splitting_meV": 0, "valence_spin_splitting_coefficient_α_eV_Å": 0, "conduction_spin_splitting_meV": 0, "conduction_spin_splitting_coefficient_α_eV_Å": 0}, "ground_state": {"method": "r²SCAN", "program": "dft", "energy_above_hull_meV_per_atom": 63, "magnetic_order": "none"}, "notes_on_the_results": {"notes": ["Without the coupling, neither edge is a threefold level that lies clear of the other bands, so no split-off energy is given.", "The remaining notes are on the crystal's structure and ground state.", "The crystal lies 63 meV per atom above another structure of this formula, a measured one (COD 8103663) in space group P2_1/c too but with its atoms arranged differently."]}, "run_times": {"this_property": ["r²SCAN+SOC single point with band energies (20 atoms, 48 k-points, with a search for the band edges over many further k-points): 13 s on 16 vCPUs (AMD EPYC)."]}}